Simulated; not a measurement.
{"formula": "GaCl2", "space_group": "Pnna", "property": "electric field gradients and quadrupole couplings", "method": {"name": "r²SCAN+rVV10", "program": "dft", "known_error": "In our tests on 74 crystals, 83 quadrupole couplings of various elements lay typically 10% from the measured ones, and within 25% four times in five, though small ones can be far off."}, "notes": ["The gradients are for atoms at rest. Vzz is the tensor's principal value of largest size. A coupling is the size of eQVzz/h, for the isotope's tabulated quadrupole moment Q (Stone, IAEA, INDC(NDS)-0833, 2021). A site's number counts its element's sites in the structure's order.", "The remaining notes are on the crystal's structure and ground state.", "A real form can lie above another if it is made at high pressure or temperature. DFT can also misrank two forms, as r²SCAN puts rutile above anatase, and hcp Co above bcc.", "The gap of a halide in r²SCAN+rVV10 is typically 25 to 35% too narrow, by our tests."], "caution": "The crystal's structure or ground state is in some doubt; see the notes after the results.", "values": {"sites": {"Ga1": {"Vzz_1e21_V_per_m2": -1.62, "asymmetry": 0.42, "isotope": "69Ga", "quadrupole_coupling_size_MHz": 6.69, "highest_NQR_line_MHz": 3.44}, "Ga2": {"Vzz_1e21_V_per_m2": 0.56, "asymmetry": 0.59, "isotope": "69Ga", "quadrupole_coupling_size_MHz": 2.32, "highest_NQR_line_MHz": 1.22}, "Cl1": {"Vzz_1e21_V_per_m2": 16.7, "asymmetry": 0.15, "Vzz_axis": "towards a neighbouring Ga", "isotope": "35Cl", "quadrupole_coupling_size_MHz": 33.0, "highest_NQR_line_MHz": 16.6}, "Cl2": {"Vzz_1e21_V_per_m2": 16.2, "asymmetry": 0.33, "Vzz_axis": "towards a neighbouring Ga", "isotope": "35Cl", "quadrupole_coupling_size_MHz": 31.9, "highest_NQR_line_MHz": 16.3}}}, "structure": {"cell": {"a": 7.139, "b": 9.377, "c": 9.414}, "sites": [["Ga", "4c", 0.25, 0, 0.1818], ["Ga", "4d", 0.6697, 0.25, 0.25], ["Cl", "8e", 0.0066, 0.046, 0.3155], ["Cl", "8e", 0.1643, 0.6814, 0.4489]], "relaxed_in": "r²SCAN+rVV10", "starting_structure": "a measured one from the Crystallography Open Database"}, "ground_state": {"method": "r²SCAN+rVV10", "program": "dft", "energy_above_hull_meV_per_atom": 30, "magnetic_order": "none"}, "notes_on_the_results": {"notes": ["By Löwdin's projections, Cl1's p orbital along the axis of Vzz holds 1.61 electrons, and the two across it 1.88 each on average; Cl2's p orbital along the axis of Vzz holds 1.61 electrons, and the two across it 1.88 each on average. These counts move charge from anions to cations, so they compare only between sites with like neighbours, and to about 0.03 electron. In our tests such counts followed large changes of a gradient, but not always those of about 10%.", "The remaining notes are on the crystal's structure and ground state.", "Its volume ends 6% smaller than in the measured structure from which it began, which is beyond the usual error.", "The crystal lies 30 meV per atom above another structure of this formula, one built by analogy with a form of GaBrCl, in space group C2/m."]}, "run_times": {"this_property": ["r²SCAN+rVV10 single point with electric field gradients (24 atoms, 72 k-points): 12 s on 16 vCPUs (AMD EPYC).", "r²SCAN+rVV10 single point (24 atoms, 72 k-points): 20 s on 16 vCPUs (AMD EPYC).", "Together these used 8.5 vCPU-minutes."]}}